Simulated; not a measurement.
{"formula": "RbI", "space_group": "Fm-3m", "property": "lattice thermal conductivity", "of": {"temperature_K": 300}, "method": {"name": "the phonons' Boltzmann equation with three-phonon, four-phonon and isotope scattering, and wave-like tunnelling between branches, on forces from r²SCAN+rVV10", "program": "The DFT code, phono3py 4.13 and FourPhonon 1.3, with our own scripts for the force constants", "known_error": "In our tests near 300 K, some in PBEsol, crystals that were too anharmonic for this method or had imaginary modes came out at 0.3 to 4 times the measured value."}, "notes": ["Wavevectors q are in the reciprocal axes of the conventional cell.", "The values leave out spin–orbit coupling.", "The remaining notes are on the crystal's structure and ground state.", "The gap of a halide in r²SCAN+rVV10 is typically 25 to 35% too narrow, by our tests.", "With spin–orbit coupling a gap in r²SCAN+rVV10 is usually too narrow, so it needn't be nearer the real one than the gap without."], "caution": "Some of these results are doubtful; see the notes after them.", "values": {"conductivity_W_per_m_K": null}, "structure": {"cell": {"a": 7.302}, "sites": [["Rb", "4a", 0, 0, 0], ["I", "4b", 0.5, 0.5, 0.5]], "relaxed_in": "r²SCAN+rVV10", "starting_structure": "a measured one from the Crystallography Open Database"}, "measured": ["The measured thermal conductivity of the lattice is 2.3 W/(m K), at 300 K (quoted by Toher et al., arXiv:1407.7789, 2014).", "Defects scatter too, so a real sample's value tends to lie below a perfect crystal's."], "ground_state": {"method": "r²SCAN+rVV10", "program": "dft", "energy_above_hull_meV_per_atom": 0, "magnetic_order": "none"}, "notes_on_the_results": {"notes": ["The conductivity isn't settled, since in displacements as large as thermal motion's at 300 K the cubic forces are 33.7% of the harmonic ones, and we trust force constants of the lattice at rest only up to 30%. Its phonons' widths are on average 4.0% of their frequencies. The fitted force constants give no imaginary phonon.", "The solution itself came to 2.25 W/(m K), as a mean over directions. That and the figures below may be far off, and count as no values. In our tests, crystals that were too anharmonic mostly came out at 0.4 to 0.9 times their measured conductivities, but CuI at 4 times. The force constants were fitted to the forces in 72 randomly displaced supercells, with Born charges found by perturbation theory with r²SCAN.", "The heat capacity is 0.84 MJ/(m³ K). In displacements as large as classical thermal motion's, the cubic forces are 34% of the harmonic ones. The strongest bonds set that figure, which says little of a loosely held atom. Over all the modes, most of which carry little heat, the phonons' widths are on average 4.0% of their frequencies, and would be 2.0% without four-phonon scattering. Four-phonon collisions make 27% of the scattering of those that carry the heat.", "Half of the heat is carried by phonons below 33 cm⁻¹, and nine tenths below 55, in a spectrum that reaches 107. Half is carried by free paths of over 12 nm, in modes that hold 12% of the heat capacity. Half is carried by phonons that are faster than 1.6 km/s, and half by those that live longer than 7.1 ps. These medians follow whichever modes still carry the heat, so more scattering can raise them.", "By frequency, in steps of 10 cm⁻¹ from zero, the shares of the heat are 5, 12, 23, 26, 18, 10 and 1%, with 5% above 70. By branch, counted from the lowest at each wavevector, they are 37, 36, 22, 3, 1 and 1%.", "These are the 8 modes with the largest shares of the heat on this mesh of 9,261 wavevectors, each with its number of equivalent wavevectors, its frequency, speed and lifetime, and their joint share: branch 3 at q = (1/21, 1/21, 1/21), ×8, 8 cm⁻¹, 2.1 km/s, 120 ps, 1.6%; branch 1 at q = (5/21, 1/7, 1/21), ×48, 13 cm⁻¹, 1.6 km/s, 27 ps, 0.8%; branch 2 at q = (1/7, 1/21, 1/21), ×24, 9 cm⁻¹, 1.9 km/s, 32 ps, 0.7%; branch 1 at q = (2/21, 0, 0), ×6, 4 cm⁻¹, 0.85 km/s, 360 ps, 0.6%; branch 2 at q = (2/21, 0, 0), ×6, 4 cm⁻¹, 0.85 km/s, 360 ps, 0.6%; branch 1 at q = (1/3, 1/7, 1/21), ×48, 15 cm⁻¹, 1.4 km/s, 26 ps, 0.6%; branch 1 at q = (2/21, 2/21, 0), ×12, 5 cm⁻¹, 0.87 km/s, 200 ps, 0.6%; branch 1 at q = (1/3, 5/21, 1/21), ×48, 17 cm⁻¹, 1.3 km/s, 28 ps, 0.5%. The modes nearest Γ also stand for the longer waves that the mesh misses, so their shares, and those of the lowest frequencies, depend on the mesh. The four-phonon rates are sampled at random, so the lifetime and share of a mode that is scattered mostly that way can be far off.", "It would be 53% higher without four-phonon scattering, the same with one isotope of each element, and 4% lower by relaxation times, which treat every collision as resisting the flow. Tunnelling between modes gives 3% of it, or 0.07 W/(m K), which is left out of the shares of the heat above. In grains of 100 nm, whose walls scatter every phonon, it is 1.92 W/(m K), or 85% as much. That includes 0.07 W/(m K) of tunnelling, which was calculated again with the walls' scattering added to the modes' widths. Of the heat in those grains, tunnelling aside, half is carried below 35 cm⁻¹ and nine tenths below 56, and the lowest three branches carry 94%.", "By the fitted force constants, the lowest optical mode at Γ is 82 cm⁻¹, with 60% of its kinetic energy on Rb and 40% on I; and the lowest mode of the waves that double the cell, at X, is 23 cm⁻¹, moving the atoms mostly across the wavevector, with 62% of its kinetic energy on I and 38% on Rb. Under 40 cm⁻¹ the fit can be off by tens of cm⁻¹, and can hide a weak instability. A mode can be low because its atoms are heavy, so these shares needn't show which atom is held most loosely.", "A separate calculation of its harmonic spectrum, by frozen waves, found no imaginary mode at its own wavevectors."]}, "run_times": {"this_property": ["Drawing of randomly displaced supercells: 1 s on 4 vCPUs (Intel Xeon).", "r²SCAN+rVV10 single point, 26 runs: from 8 s (32 atoms, 4 k-points) to 15 s (30 atoms, 2×2×2 k-mesh) on 16 vCPUs (AMD EPYC), summing to 4.1 min.", "r²SCAN+rVV10 single point, 50 runs: from 10 s (18 atoms, 4 k-points) to 24 s (24 atoms, 6 k-points) on 4 vCPUs (AMD EPYC), summing to 14 min.", "r²SCAN DFPT permittivity and Born charges with their ground state (2 atoms, 5×5×5 k-mesh, further k-points of its own for the field's response): 7 s on 4 vCPUs (AMD EPYC).", "phono3py and FourPhonon, phonon Boltzmann transport with three-phonon scattering and randomly sampled four-phonon processes, after a fit of force constants to given forces (2 atoms, 9,261 three-phonon q-points): 98 s on 16 vCPUs (AMD EPYC).", "Together these used 2.5 vCPU-hours."]}}